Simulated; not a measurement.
{"property": "core-level binding energies and their shifts (XPS)", "surface": "bare Si(100), with buckled dimers (p(2×2))", "species": "AlMe2Cl (chlorodimethylaluminium), adsorbed whole. Its Cl is bonded to 1 Si of the surface; its Al is bonded to 1 Si of the surface.", "structure_from": "r²SCAN+rVV10 in our DFT code relaxed it, after a search with a learned potential. It's the lowest structure found in which the adsorbate stays whole, but the search also met a lower product of a reaction. In that functional it lies at -1.98 eV from the clean slab and the free adsorbate.", "series": ["Core levels after adsorption of the methylaluminium chlorides on bare Si(100), with buckled dimers (p(2×2)), changing the number of Cl", "Core levels after adsorption of compounds of Al on bare Si(100), with buckled dimers (p(2×2)), changing the ligands", "Core levels after adsorption of AlMe2Cl on the bare (100) faces of group IV, changing the crystal", "Core levels after adsorption of AlMe2Cl on Si(100), changing how the surface is ended"], "slab": "The slab was cut from the bulk crystal, with 7 atomic layers and an H-capped back. The lowest 2 layers and their H are held. Here its cell has 56 Si, 22 H, Al, 2 C and Cl in all, on 1.18 nm², which makes 0.85 of the added species per nm². The p(2×2) buckling stands in for the real face's closely related c(4×2).", "definition": "A binding energy is the energy that takes one electron out of that atom's core shell, with the other electrons relaxed and the nuclei held, as in the main line of an X-ray photoelectron spectrum (XPS). It counts from the clean face's vacuum level, with the substrate's own lines held where they are on the clean face, as spectra are aligned in practice. A measured spectrum counts from the sample's Fermi level, and so lies several eV lower, so it's the distances between the lines here, the substrate's included, that compare with one. A shift is this line less the other, so that a positive one is a higher binding energy. Its initial-state part is the change in the depth of the shell's Kohn–Sham level without a hole, and its final-state part is the rest, which is negative where the hole is better screened. Satellites, multiplets and vibrations are left out.", "method": "Plane-wave PAW DFT in VASP 6.6.1, in r²SCAN, HSE06 and PBEsol, all on that one structure, with a cutoff of 450 eV, real-space projectors, Gaussian smearing of 0.05 eV, a shifted 2×2 mesh, and the Coulomb kernel cut off across the vacuum. The PAW files are Si_GW, H, Al_GW, C and Cl_GW. Each energy is the difference of two self-consistent total energies, with and without the hole (ΔSCF). The hole is spherical and has no spin, and the rest of the core is frozen. The runs have no spin. The electron leaves the slab. Our own classical correction turns the thin slab, with a hole in every cell, into a thick solid with one hole. It treats the hole as a charge in a layered dielectric (after Komsa and Pasquarello, Phys. Rev. Lett. 110, 095505, 2013), whose permittivity is the slab's own answer to a field in r²SCAN. With a hole the bands' fillings are held, with few or no empty bands, so VASP's warnings of too few bands and of their order are expected. The energy is minimised until a step gains under 3 meV, or for at most 16 steps (twice, if those still gain over 30), in PBEsol from the ground state's orbitals, and then in each other functional from the last one's. That aims at the state which grows out of the ground state, though where the hole pulls an empty level down, electrons can drift into it. HSE06 took one point of that mesh, plus r²SCAN's change from there to the whole mesh. Charges are Bader's, from critic2, and count the hole's own. They're only a rough guide to a shift, since a hole makes its atom's basin swell, and the border between two atoms of one element moves easily. So a species' gain of Bader electrons overstates what the hole draws from the slab, most of all where its atom is bonded to the surface. A bond here is a distance within about 0.4 Å of the sum of two covalent radii.", "scale": "The calculation gives only differences, so each functional is made to match one measured line of each element, which no shift depends on: Al 2p3/2 at 72.7 eV from the Fermi level in aluminium (as given by Preobrajenski et al., 2021), with HSE06 made to match r²SCAN on AlCl3 gas instead; Cl 2p3/2 at 207.39 eV in HCl gas (as given by Beach, 1985); C 1s at 290.84 eV in CH4 gas (as given by Wang and Chong, 2025); Si 2p3/2 at 107.1 eV in SiH4 gas (our estimate from the 107.3 eV that Ozaki et al., 2016 give for Si 2p, which we take for the doublet's centre). ", "known_errors": "Our lab check was on bare and ended faces of Si, Ge, diamond and SiC, small organic molecules on Si and Ge, and bare III–V faces. r²SCAN missed 31 measured shifts between two lines of one element in one sample by 0.12 eV on average, or 25% of their mean size (HSE06 by 0.12 eV and PBEsol by 0.14 eV), and by 0.6 at most, and had the right sign in 24 of the 25 of 0.2 eV or more. It missed 6 distances between lines of unlike elements by 0.17 eV on average, or 0.06% (HSE06 by 0.16 eV and PBEsol by 0.24 eV), and by 0.3 at most. In a change of those from one species or surface to another it missed by 0.23 eV, or 25% of the changes' mean size. That met our own marks. It had no case like this one, with such a species on this sort of substrate, so these values' errors may be larger. The scale of Al is set in a metallic crystal, and carries over to other materials less well. On such scales r²SCAN's binding energies of gases were off from measurements by -0.1 to +0.1 eV for Sn, -1.2 to -0.3 eV for Ti, -1.1 to -0.3 eV for Cr, +0.3 to +0.4 eV for Fe and +0.2 to +0.9 eV for Co (at most 0.3%), and no other element was tested. A distance between such a line and another element's has that error too, and shifts between like compounds should be surer. On the molecules by which we chose the PAW files, r²SCAN's shifts differed on average from those of all-electron PySCF, whose whole core relaxes, by 0.15 eV for Al (6%; 6 molecules; 0.09 eV in the final-state part alone), 0.09 eV for Cl (3%; 7 molecules; 0.03 eV in the final-state part alone), 0.05 eV for C (1%; 10 molecules; 0.03 eV in the final-state part alone) and 0.18 eV for Si (7%; 6 molecules; 0.11 eV in the final-state part alone). In tests on a few insulators and semiconductors, a line moved by 0.03 eV on average and 0.16 at most with the holes twice as far apart, at the same coverage (21 holes, in PBEsol); by 0.03 eV on average and 0.10 at most with a thicker slab (9 holes, in PBEsol); by 0.01 eV on average and 0.08 at most with a finer k-mesh (15 holes, in PBEsol); by 0.03 eV on average and 0.13 at most with a cutoff of 600 eV and exact projectors (9 holes, in r²SCAN). No shift of a surface species from a free molecule was checked against measurements, and such a one also has the error of the face's vacuum level. The lines are for this coverage, and include the field of the species in the other cells. In three PBEsol tests outside metals, a quarter of the coverage moved a line by 0.14 to 0.37 eV, or 14 to 27% of the species' change to the vacuum level. A line also depends on its structure: bonds 0.02 Å shorter moved one molecule's Hf 4f by 0.22 eV.", "doubts_on_the_structure": ["It counts as whole, but has 1 Al–Cl bond stretched by over 18%, and so has gone part of the way to a reaction."], "substrate": {"about": "Its own lines are of a hole on one atom near the clean slab's middle, which is only 4 Å under its outermost atoms, moved by their initial-state shifts to the mean of that element's atoms there.", "binding_energy_eV": {"Si 2p3/2": {"r²SCAN": 104.24, "HSE06": 104.29, "PBEsol": 104.34}}, "standard_deviation_of_those_atoms'_levels_in_r²SCAN_eV": {"Si": 0.17}, "electronic_permittivity_in_the_slab's_middle_in_r²SCAN": 12.6, "change_of_the_vacuum_level_from_the_clean_face's_in_r²SCAN_eV": -0.12}, "lines": [{"line": "Al 2p3/2", "atom": "Al1", "which_is": "Al in AlMe2Cl, bonded to 2 C and Cl, and to Si of the surface", "atoms_like_it_with_itself": 1, "bond_lengths_ang": {"C": [1.95, 1.95], "Cl": [2.51], "surface Si": [2.5]}, "height_over_the_clean_face's_outermost_heavy_atom_ang": 2.3, "binding_energy_eV": {"r²SCAN": 77.99, "HSE06": 77.93, "PBEsol": 77.91}, "shifts": [{"from": "free AlMe2Cl's Al bonded to 2 C and Cl", "eV": {"r²SCAN": -2.47, "HSE06": -2.5, "PBEsol": -2.46}, "initial-state_part_in_r²SCAN_eV": -0.23, "final-state_part_in_r²SCAN_eV": -2.24}], "in_r²SCAN": {"bader_charge_without_and_with_the_hole_e": [2.19, 1.69], "species'_gain_of_bader_electrons_with_the_hole": 0.87, "correction_for_the_hole's_images_already_included_eV": 2.83}}, {"line": "Cl 2p3/2", "atom": "Cl2", "which_is": "Cl in AlMe2Cl, bonded to Al, and to Si of the surface", "atoms_like_it_with_itself": 1, "bond_lengths_ang": {"Al": [2.51], "surface Si": [2.2]}, "height_over_the_clean_face's_outermost_heavy_atom_ang": 1.7, "binding_energy_eV": {"r²SCAN": 204.6, "HSE06": 204.54, "PBEsol": 204.52}, "shifts": [{"from": "free AlMe2Cl's Cl bonded to Al", "eV": {"r²SCAN": -0.75, "HSE06": -0.79, "PBEsol": -0.85}, "initial-state_part_in_r²SCAN_eV": 1.66, "final-state_part_in_r²SCAN_eV": -2.41}], "in_r²SCAN": {"bader_charge_without_and_with_the_hole_e": [-0.8, -0.08], "species'_gain_of_bader_electrons_with_the_hole": 0.24, "correction_for_the_hole's_images_already_included_eV": 2.68}}, {"line": "C 1s", "atom": "C3", "which_is": "C in AlMe2Cl, bonded to 3 H and Al", "atoms_like_it_with_itself": 2, "bond_lengths_ang": {"H": [1.09, 1.09, 1.09], "Al": [1.95]}, "height_over_the_clean_face's_outermost_heavy_atom_ang": 3.1, "binding_energy_eV": {"r²SCAN": 288.25, "HSE06": 288.25, "PBEsol": 288.31}, "shifts": [{"from": "free AlMe2Cl's C bonded to 3 H and Al", "eV": {"r²SCAN": -1.65, "HSE06": -1.69, "PBEsol": -1.68}, "initial-state_part_in_r²SCAN_eV": -0.08, "final-state_part_in_r²SCAN_eV": -1.57}], "in_r²SCAN": {"bader_charge_without_and_with_the_hole_e": [-0.69, -1.39], "species'_gain_of_bader_electrons_with_the_hole": 0.19, "correction_for_the_hole's_images_already_included_eV": 3.08}}, {"line": "Si 2p3/2", "atom": "Si4", "which_is": "surface Si bonded to 3 Si, and to Al of the species", "atoms_like_it_with_itself": 1, "bond_lengths_ang": {"Si": [2.36, 2.36, 2.4], "species Al": [2.5]}, "height_over_the_clean_face's_outermost_heavy_atom_ang": -0.2, "binding_energy_eV": {"r²SCAN": 103.92, "HSE06": 103.99, "PBEsol": 104.05}, "shifts": [{"from": "the substrate's own line", "eV": {"r²SCAN": -0.33, "HSE06": -0.3, "PBEsol": -0.29}, "initial-state_part_in_r²SCAN_eV": -0.38, "final-state_part_in_r²SCAN_eV": 0.05}], "in_r²SCAN": {"bader_charge_without_and_with_the_hole_e": [-0.24, -1.46], "correction_for_the_hole's_images_already_included_eV": 2.45}}, {"line": "Si 2p3/2", "atom": "Si5", "which_is": "surface Si bonded to 3 Si, and to Cl of the species", "atoms_like_it_with_itself": 1, "bond_lengths_ang": {"Si": [2.35, 2.35, 2.4], "species Cl": [2.2]}, "height_over_the_clean_face's_outermost_heavy_atom_ang": -0.4, "binding_energy_eV": {"r²SCAN": 105.07, "HSE06": 105.15, "PBEsol": 105.09}, "shifts": [{"from": "the substrate's own line", "eV": {"r²SCAN": 0.83, "HSE06": 0.85, "PBEsol": 0.75}, "initial-state_part_in_r²SCAN_eV": 0.69, "final-state_part_in_r²SCAN_eV": 0.14}], "in_r²SCAN": {"bader_charge_without_and_with_the_hole_e": [0.23, -0.65], "correction_for_the_hole's_images_already_included_eV": 2.42}}], "agreement_of_the_functionals": {"shifts_whose_sign_they_agree_on": 5, "shifts_whose_sign_they_disagree_on": 0, "their_mean_span": "0.06 eV, or 5% of the shifts' mean size"}, "clean_face's_top_atoms'_binding_energies_in_r²SCAN_eV": ["Si bonded to 3 Si, 0.0 Å deep: 103.74", "Si bonded to 4 Si, 1.5 Å deep: 104.27", "Si bonded to 3 Si, 0.7 Å deep: 104.46"], "structure": {"about": "In Å, with z along the outward normal. The atoms with lines are numbered, and the rest of the species and the slab's nearest atoms follow.", "cell_ang": [[10.872, 0.0, 0.0], [0.0, 10.872, 0.0], [0.0, 0.0, 24.0]], "atoms": ["Al1 0.00 0.00 0.00", "Cl2 1.73 -1.73 -0.57", "C3 -1.38 -1.07 0.86", "Si4 -0.32 0.32 -2.46", "Si5 1.36 -1.37 -2.70", "C 1.08 1.39 0.85", "H 1.97 1.63 0.26", "H 1.41 1.08 1.84", "H 0.50 2.31 0.96", "H -2.30 -0.49 1.00", "H -1.06 -1.42 1.84", "H -1.65 -1.96 0.27", "Si 0.41 -3.25 -3.74", "Si 3.25 -0.41 -3.74", "Si -2.06 -0.59 -3.76", "Si 0.59 2.06 -3.76", "Si -0.79 -1.92 -5.26", "Si 1.92 0.79 -5.26", "Si 4.19 1.22 -2.28", "Si -1.23 -4.20 -2.28", "Si -2.82 -2.65 -2.99", "Si 2.65 2.82 -2.99"]}, "run_times": ["the ground state of a slab in VASP, in PBEsol and then r²SCAN, with its answer to a field (82 atoms): 516 s on 16 vCPUs (AMD EPYC).", "the ground state of a slab in VASP, in PBEsol and then r²SCAN and then HSE06 (82 atoms): 600 s on 16 vCPUs (Intel Xeon).", "a core hole of a slab in VASP, in PBEsol and then r²SCAN, 5 runs (82 atoms): 209 to 305 s each on 16 vCPUs (AMD EPYC, Intel Xeon).", "a core hole of a slab in VASP, in PBEsol and then r²SCAN and then HSE06, 5 runs (82 atoms): 299 to 387 s each on 16 vCPUs (AMD EPYC)."]}